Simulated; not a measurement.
{"formula": "HfRhPdPt", "space_group": "Pmmm", "property": "electric field gradients and quadrupole couplings", "method": {"name": "r²SCAN", "program": "our DFT code", "known_error": "These runs use's own PAW data, which differ from the ground state's."}, "notes": ["The gradients are for atoms at rest. Vzz is the tensor's principal value of largest size. A coupling is the size of eQVzz/h, for the isotope's tabulated quadrupole moment Q (Stone, IAEA, INDC(NDS)-0833, 2021).", "Spin–orbit coupling is left out, which can move the gradients at and beside Hf and Pt. In our tests it moved some heavy elements' by next to nothing, and Bi's in Bi₂Se₃ by over half.", "We haven't compared a gradient at Pt with measurement, so the known error doesn't cover it."], "caution": "Some of these results are doubtful; see the notes after them.", "values": {"sites": {"Hf": {"Vzz_1e21_V_per_m2": -3.32, "asymmetry": 0.6, "isotope": "177Hf", "quadrupole_coupling_size_MHz": 270, "highest_NQR_line_MHz": 55.7}, "Rh": {"Vzz_1e21_V_per_m2": -4.61, "asymmetry": 0.11}, "Pd": {"Vzz_1e21_V_per_m2": -5.12, "asymmetry": 0.1, "isotope": "105Pd", "quadrupole_coupling_size_MHz": 81.8, "highest_NQR_line_MHz": 24.5}, "Pt": {"Vzz_1e21_V_per_m2": -10.8, "asymmetry": 0.32, "Vzz_axis": "along b"}}}, "structure": {"cell": {"a": 3.92, "b": 3.947, "c": 4.027}, "sites": [["Hf", "1a", 0, 0, 0], ["Rh", "1f", 0.5, 0.5, 0], ["Pd", "1g", 0, 0.5, 0.5], ["Pt", "1d", 0.5, 0, 0.5]], "relaxed_in": "r²SCAN", "starting_structure": "a calculated one from the Alexandria database"}, "ground_state": {"method": "r²SCAN", "program": "our DFT code", "energy_above_hull_meV_per_atom": 19, "magnetic_order": "none"}, "notes_on_the_results": {"notes": ["By Löwdin's projections in our DFT code, Pt's d orbitals hold 8.94 electrons, and dxy + dx²−y² − (dxz + dyz)/2 − dz² is −0.01, with z along the axis of Vzz. These counts move charge from anions to cations, so they compare only between sites with like neighbours, and to about 0.03 electron. A positive imbalance makes Vzz more positive, but uneven p orbitals, which aren't counted, often outweigh it.", "The gradient at Pd and Pt is what is left of large parts that cancel. In our repeats of gradients over 0.3 × 10²¹ V/m² that passed our other checks, our DFT code's and VASP's sizes differed by over a quarter at 3 of 36 sites of Pd.", "At Hf, Rh and Pd, a coarser mesh of k-points may change the gradient by up to a quarter, or by 0.04 × 10²¹ V/m² where it is small."]}, "run_times": {"this_property": ["Our DFT code, r²SCAN single point with electric field gradients (4 atoms, 15,960 k-points): 48 s on 16 vCPUs (Intel Xeon).", "Our DFT code, r²SCAN single point with electric field gradients on a coarser k-mesh as a check (4 atoms, 6,300 k-points): 2.0 min on 4 vCPUs (Intel Xeon).", "Our DFT code, r²SCAN single point (4 atoms, 3,380 k-points): 47 s on 4 vCPUs (AMD EPYC).", "Together these used 24 vCPU-minutes."]}}